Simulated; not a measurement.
{"fragment": "MoHO2Br", "formula": "MoHO2Br", "face": "Mo(110)", "about": "Part of a network of reactions for the thermal atomic layer deposition of Mo on itself. The slab was cut from the crystal at rev-vdW-DF2's lattice (a = 3.149 Å), and is 6.7 Å thick, with its lowest 50% of atoms held. In rev-vdW-DF2's tests of this slab with Cl, CO and an adatom, a finer k-mesh than the energies' moved an energy of adsorption by up to 0.03 eV (1.5%), a wider cell (where the site was the same) by 0.02 eV (0.8%), and more held layers by 0.02 eV (0.9%), where the percentages are of those energies' mean size. ", "method": "Plane-wave PAW DFT. rev-vdW-DF2 made the structures and vibrations, from starts that learned potentials proposed, and r²SCAN+rVV10, optB88-vdW and RPBE are single points on those structures. optB88-vdW is close kin to rev-vdW-DF2, so their agreement shows little, and RPBE has no dispersion, so it binds large fragments too weakly. A star marks what is adsorbed. Each fragment is alone in its cell on a clean face, where a film that grows is crowded and rough. Energies are electronic, with no zero-point energy unless they say so. The slab is Mo64, with its lowest 32 atoms held, in a cell of 1.12 nm² by 22.5 Å, with a dipole correction. Its k-mesh is 2×2 shifted for structures and 3×3 for energies, which are extrapolated from a Gaussian smearing of 0.2 eV. Each energy had a search for lower electronic states. rev-vdW-DF2's also tested for a magnet, and the other methods have spin only where it found one. Free molecules and solids were relaxed in rev-vdW-DF2 too, in cells and meshes of their own, and each method has one cutoff for them and the slab. Atoms count as bonded within 1.22 times the sum of their covalent radii plus 0.1 Å, and hollows of different stacking aren't told apart. Wavenumbers are with the slab held still, so by the reduced mass the stretch of a bond to one of its atoms is too low, by up to about half where that atom is much the lighter.", "search": "The learned potential PET-MAD relaxed 112 starts, which were made by docking it at random sites. It then tried 64 changes to the lowest. Another learned potential relaxed 144 more starts. DFT relaxed 5 of the proposed structures.", "known_errors": ["Against 9 binding energies of H, O and small molecules on Ru, Rh and Ir, derived from measurements, the mean absolute error was 0.33 eV (29% of the mean size) in rev-vdW-DF2, 0.49 (43%) in r²SCAN+rVV10, 0.33 (29%) in optB88-vdW and 0.29 (25%) in RPBE. In rev-vdW-DF2, all of them were too strong. RPBE's error is mostly that of NH₃ and two alkanes, which it binds too weakly or not at all. In rev-vdW-DF2, 7 differences between them of over 0.2 eV (0.61 on average) were 25% off, and 100% had the right sign. So rev-vdW-DF2 missed our pass mark (0.2 eV and 25%, with differences under 50% off and 85% right in sign). Trends between faces are barely tested. No measured case had a halogen, a precursor or a large ligand, or was on Mo or a compound.", "In all 26 whole reactions that were checked against tabulated enthalpies (of metal halides, carbonyls and RuO₄), all four methods put the way from the gaseous precursor to the film too far uphill, by a mean 1.6 to 1.9 eV a molecule (47% to 57% of the mean size). Their spread doesn't show this error, and how it's shared among the steps is unknown.", "A random 75 early fragments were searched again, about three times as hard and from another seed. In rev-vdW-DF2 that found a state over 0.1 eV lower (3% of a mean formation energy) in 6 of them, by at most 0.8 eV. The larger ones among them had had about 50 to 65 starts on PET-MAD, where later ones have 112."], "first_starts_that_became_something_else_on_PET-MAD": {"MoHO2* + Br*": 31, "MoO2Br* + H*": 10, "MoO2* + Br* + H*": 9, "MoHOBr* + O*": 5, "others": 3}, "formation_energy_eV": {"reaction": "Mo(solid) + HBr(g) + 2 H2O(g) → MoHO2Br* + 2 H2(g)", "rev-vdW-DF2": -4.46, "r²SCAN+rVV10": -4.83, "optB88-vdW": -4.67, "RPBE": -2.96, "range": "1.87 eV, 44% of their mean size (0.37 eV without RPBE)", "signs": "agree"}, "in_rev-vdW-DF2": {"bonded": "Mo to 4 Mo; Br to 3 Mo; H to 1 Mo; O to 2 Mo; O to 3 Mo", "bonds_to_the_slab_Å": {"Mo1–Mo(s)": [2.41, 2.59, 2.6, 3.11], "Br2–Mo(s)": [2.78, 2.8, 2.8], "H3–Mo(s)": [1.92], "O4–Mo(s)": [2.05, 2.13], "O5–Mo(s)": [2.1, 2.1, 2.18]}, "own_bonds_Å": {"Mo1–Br2": 2.85, "Mo1–H3": 1.87, "Mo1–O4": 2.0, "Mo1–O5": 2.23}, "bader_charge_e": -2.21, "bader_charges_e": {"Mo1": 0.87, "Br2": -0.52, "H3": -0.4, "O4": -1.07, "O5": -1.1}, "work_function_eV": {"clean": 4.84, "with_it": 4.53}, "d_band_centre_of_the_bonded_atoms_when_clean_eV": -0.21, "largest_move_of_a_slab_atom_Å": 0.16, "wavenumbers_cm-1": "70 74 114 147 166 230 294 311 366 401 442 455 510 978 1393", "poses_and_their_eV_above_it_on_the_structures_mesh": [["Mo to 4 Mo; Br to 3 Mo; H to 1 Mo; O to 2 Mo; O to 3 Mo", 0.0], ["Mo to 4 Mo; H to 2 Mo; O to 3 Mo (×2)", 0.15]], "structure_Å": "Mo1 0.00 0.00 1.83; Br2 2.80 -0.26 2.28; H3 0.33 1.84 1.90; O4 -1.99 -0.06 1.65; O5 -0.04 -2.19 1.41; Mo(s) -1.36 -1.29 0.04; Mo(s) -2.25 1.30 0.14; Mo(s) 1.43 -1.28 0.09; Mo(s) 0.58 1.49 0.03; Mo(s) 4.16 -1.28 0.06; Mo(s) 3.27 1.35 0.03; Mo(s) -0.35 -3.79 0.10"}, "doubts": ["Some of these results are doubtful; see the notes after them."], "notes_on_the_results": {"doubts": ["In DFT 2 of its 5 starts didn't stay whole, and the lowest of those became MoHO2* + Br*, so this minimum may be a high and short-lived one, whose energy is no guide to how strongly the face binds it."]}, "run_times": ["a search for a fragment's poses with the learned potential PET-MAD (69 atoms): 610 s on 16 vCPUs (Intel Xeon).", "relaxations with a learned potential, and not DFT (69 atoms): 29 s on one shared H100.", "rev-vdW-DF2 relaxation of a slab, 6 runs (64 to 69 atoms): 29 to 235 s each on 16 vCPUs (AMD EPYC).", "rev-vdW-DF2 single point on a slab, with a search for lower electronic states, 3 runs (64 to 69 atoms): 19 to 521 s each on 16 vCPUs (AMD EPYC).", "r²SCAN+rVV10 single point on a slab, with a search for lower electronic states, 2 runs (64 to 69 atoms): 123 to 164 s each on 16 vCPUs (AMD EPYC, Intel Xeon).", "optB88-vdW single point on a slab, with a search for lower electronic states, 2 runs (64 to 69 atoms): 37 to 59 s each on 16 vCPUs (AMD EPYC).", "RPBE single point on a slab, with a search for lower electronic states, 2 runs (64 to 69 atoms): 32 to 46 s each on 16 vCPUs (AMD EPYC, Intel Xeon).", "rev-vdW-DF2 force constants of an adsorbate by finite differences in the DFT code (69 atoms): 317 s on 16 vCPUs (AMD EPYC)."]}